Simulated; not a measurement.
{"formula": "Ba2Pd6AuB", "space_group": "R-3m", "property": "electric field gradients and quadrupole couplings", "method": {"name": "r²SCAN", "program": "our DFT code", "known_error": "These runs use's own PAW data, which differ from the ground state's."}, "notes": ["The gradients are for atoms at rest. Vzz is the tensor's principal value of largest size. A coupling is the size of eQVzz/h, for the isotope's tabulated quadrupole moment Q (Stone, IAEA, INDC(NDS)-0833, 2021).", "Spin–orbit coupling is left out, which can move the gradients at and beside Au. In our tests it moved some heavy elements' by next to nothing, and Bi's in Bi₂Se₃ by over half."], "caution": "Some of these results are doubtful; see the notes after them.", "structure": {"cell": {"a": 5.899, "c": 19.96}, "sites": [["Ba", "6c", 0, 0, 0.281], ["Pd", "18h", 0.1581, 0.8419, 0.1123], ["Au", "3a", 0, 0, 0], ["B", "3b", 0, 0, 0.5]], "relaxed_in": "r²SCAN", "starting_structure": "a calculated one from the Alexandria database"}, "values": {"sites": {"Ba": {"Vzz_1e21_V_per_m2": -0.16, "asymmetry": 0.0, "isotope": "137Ba", "quadrupole_coupling_size_MHz": 0.887, "highest_NQR_line_MHz": 0.444}, "Pd": {"Vzz_1e21_V_per_m2": -7.14, "asymmetry": 0.36, "isotope": "105Pd", "quadrupole_coupling_size_MHz": 114, "highest_NQR_line_MHz": 33.4}, "Au": {"Vzz_1e21_V_per_m2": -37.1, "asymmetry": 0.0, "Vzz_axis": "along c", "isotope": "197Au", "quadrupole_coupling_size_MHz": 490, "highest_NQR_line_MHz": 245}, "B": {"Vzz_1e21_V_per_m2": 0.11, "asymmetry": 0.0, "isotope": "11B", "quadrupole_coupling_size_MHz": 0.105, "highest_NQR_line_MHz": 0.053}}}, "ground_state": {"method": "r²SCAN", "program": "our DFT code", "energy_above_hull_meV_per_atom": 12, "magnetic_order": "none"}, "notes_on_the_results": {"notes": ["By Löwdin's projections in our DFT code, Au's d orbitals hold 9.67 electrons, and dxy + dx²−y² − (dxz + dyz)/2 − dz² is +0.04, with z along the axis of Vzz. These counts move charge from anions to cations, so they compare only between sites with like neighbours, and to about 0.03 electron. A positive imbalance makes Vzz more positive, but uneven p orbitals, which aren't counted, often outweigh it.", "The gradient at Pd is what is left of large parts that cancel. In our repeats of gradients over 0.3 × 10²¹ V/m² that passed our other checks, our DFT code's and VASP's sizes differed by over a quarter at 3 of 36 sites of Pd.", "The gradient at Au is less sure than the known error says. Those of linear gold(I) were 11 to 38% too small, and those of square-planar gold(III) up to 1.9 mm/s off, most of all where the measured one is near zero.", "At Ba, Pd and B, a coarser mesh of k-points may change the gradient by up to a quarter, or by 0.04 × 10²¹ V/m² where it is small."]}, "run_times": {"this_property": ["Our DFT code, r²SCAN single point with electric field gradients (10 atoms, 1,960 k-points): 3.7 min on 4 vCPUs (Intel Xeon).", "Our DFT code, r²SCAN single point with electric field gradients on a coarser k-mesh as a check (10 atoms, 11×11×11 k-mesh): 2.1 min on 4 vCPUs (Intel Xeon).", "Our DFT code, r²SCAN single point (10 atoms, 675 k-points): 34 s on 4 vCPUs (AMD EPYC).", "Together these used 25 vCPU-minutes."]}}